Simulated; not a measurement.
{"formula": "IrPd2In4", "space_group": "I4/mmm", "property": "electric field gradients and quadrupole couplings", "method": {"name": "r²SCAN", "program": "our DFT code", "known_error": "These runs use's own PAW data, which differ from the ground state's."}, "notes": ["The gradients are for atoms at rest. Vzz is the tensor's principal value of largest size. A coupling is the size of eQVzz/h, for the isotope's tabulated quadrupole moment Q (Stone, IAEA, INDC(NDS)-0833, 2021).", "Spin–orbit coupling is left out, which can move the gradients at and beside Ir and In. In our tests it moved some heavy elements' by next to nothing, and Bi's in Bi₂Se₃ by over half."], "caution": "Some of these results are doubtful; see the notes after them.", "values": {"sites": {"Ir": {"Vzz_1e21_V_per_m2": 1.01, "asymmetry": 0.0, "Vzz_axis": "along c", "isotope": "191Ir", "quadrupole_coupling_size_MHz": 20.0, "highest_NQR_line_MHz": 10.0}, "Pd": {"Vzz_1e21_V_per_m2": -2.55, "asymmetry": 0.91, "isotope": "105Pd", "quadrupole_coupling_size_MHz": 40.8, "highest_NQR_line_MHz": 10.9}, "In": {"Vzz_1e21_V_per_m2": 15.7, "asymmetry": 0.61, "isotope": "115In", "quadrupole_coupling_size_MHz": 294, "highest_NQR_line_MHz": 47.5}}}, "structure": {"cell": {"a": 6.387, "c": 6.58}, "sites": [["Ir", "2a", 0, 0, 0], ["Pd", "4c", 0, 0.5, 0], ["In", "8f", 0.25, 0.25, 0.25]], "relaxed_in": "r²SCAN", "starting_structure": "a calculated one from the Alexandria database"}, "ground_state": {"method": "r²SCAN", "program": "our DFT code", "energy_above_hull_meV_per_atom": 89, "magnetic_order": "none"}, "notes_on_the_results": {"notes": ["By Löwdin's projections in our DFT code, Ir's d orbitals hold 8.29 electrons, and dxy + dx²−y² − (dxz + dyz)/2 − dz² is +0.06, with z along the axis of Vzz. These counts move charge from anions to cations, so they compare only between sites with like neighbours, and to about 0.03 electron. A positive imbalance makes Vzz more positive, but uneven p orbitals, which aren't counted, often outweigh it.", "The gradient at Pd is what is left of large parts that cancel. In our repeats of gradients over 0.3 × 10²¹ V/m² that passed our other checks, our DFT code's and VASP's sizes differed by over a quarter at 3 of 36 sites of Pd.", "The gradient at Ir is less sure than the known error says.", "At Pd and In, a coarser mesh of k-points may change the gradient by up to a quarter, or by 0.04 × 10²¹ V/m² where it is small.", "Where the asymmetry is near 1, Vzz's sign and axis say little."]}, "run_times": {"this_property": ["Our DFT code, r²SCAN single point with electric field gradients (7 atoms, 2,916 k-points): 66 s on 4 vCPUs (Intel Xeon).", "Our DFT code, r²SCAN single point with electric field gradients on a coarser k-mesh as a check (7 atoms, 1,372 k-points): 16 s on 4 vCPUs (Intel Xeon).", "Our DFT code, r²SCAN single point (7 atoms, 9×9×9 k-mesh): 21 s on 4 vCPUs (Intel Xeon).", "Together these used 6.9 vCPU-minutes."]}}